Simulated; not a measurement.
{"formula": "BaSr3In3", "space_group": "R-3m", "property": "plasma frequency and Fermi velocity", "method": {"name": "r²SCAN", "program": "The DFT code and BoltzTraP2 26.3.1", "known_error": "In our tests on 28 metals, its plasma frequencies missed the measured ones by 13% in the median and were mostly too high, most of all in the magnets Fe and FeSn, at 1.7 and 2.6 times the measured."}, "notes": ["BoltzTraP2 interpolated the bands from 4579 irreducible k-points. The sums over the Fermi surface are at 300 K, without spin–orbit coupling. The plasma frequency is Drude's, unscreened. All electrons are taken to have one mean free path λ, which isn't calculated. Correlations that make electrons heavier are left out."], "values": {"plasma_frequency_eV": 2.95, "rms_fermi_velocity_1e5_m_per_s": 4.12, "resistivity_times_mean_free_path_1e-16_ohm_m2": 25.8, "lowest_plasma_frequency_eV": 2.9, "highest_plasma_frequency_eV": 3.05, "resistivity_times_mean_free_path_along_best_axis_1e-16_ohm_m2": 24.1, "resistivity_times_mean_free_path_along_worst_axis_1e-16_ohm_m2": 26.7}, "structure": {"cell": {"a": 11.63, "c": 7.058}, "sites": [["Ba", "3a", 0, 0, 0], ["Sr", "9e", 0.5, 0, 0], ["In", "9d", 0.5, 0, 0.5]], "relaxed_in": "r²SCAN", "starting_structure": "a calculated one from the Alexandria database"}, "ground_state": {"method": "r²SCAN", "program": "dft", "energy_above_hull_meV_per_atom": 66, "magnetic_order": "none"}, "notes_on_the_results": {"notes": ["The plasma frequency is 2.90 eV in the ab plane and 3.05 along c, with a root mean square of 2.95. On their own k-mesh, these sums have 0.77 states per eV and atom at the Fermi level.", "The resistivity times λ is 26.7 × 10⁻¹⁶ Ω m² in the ab plane and 24.1 along c, with a harmonic mean of 25.8."]}, "run_times": {"this_property": ["r²SCAN single point with band energies (7 atoms, 6×6×6 k-mesh, bands at 43 k-points): 19 s on 4 vCPUs (AMD EPYC).", "r²SCAN single point with band energies, 11 runs (7 atoms, 6×6×6 k-mesh): from 8 s (bands at 116 k-points) to 47 s (bands at 2,289 k-points) on 16 vCPUs (AMD EPYC), summing to 4.0 min.", "BoltzTraP2, band interpolation and Boltzmann transport, 5 runs (7 atoms, 7 bands): from 3 s (43 irreducible k-points) to 17 s (1,652 irreducible k-points) on 4 vCPUs (Intel Xeon), summing to 34 s.", "BoltzTraP2, band interpolation and Boltzmann transport (7 atoms, 7 bands, 4,579 irreducible k-points): 75 s on 32 vCPUs (AMD EPYC).", "Together these used 1.8 vCPU-hours."]}}